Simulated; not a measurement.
{"material": "amorphous SiO₂/largely crystalline HfO₂ with an oxide layer of 75% Zr and 25% Al", "family": "dipole layers between amorphous silica and largely crystalline hafnia", "design": {"dopant": "Zr", "codopant": "Al", "share": 25}, "added_cations_1e14_per_cm2": {"Al": 1.81, "Zr": 5.44}, "method": "Learned potentials made this structure. NEP89 quenched the two films, and PET-MAD relaxed them, and then, with every mass set to 25 u, melted the middle of the stack at 5000 K, held it at 3200 K for 4.5 ps, cooled it to 1400 K in 9 ps and then to 100 K, and relaxed it. r²SCAN at 500 eV (PAW, Γ point, dipole correction) then relaxed it for up to 12 steps, towards 0.12 eV/Å. Atoms tagged 0 stayed where the potentials put them, and those tagged 2 moved as one body. The undoped stacks' and crystalline oxides' values were calculated beforehand in the DFT code, with the same PAW files. A threshold shift is the vacuum step of a blank, which is the same stack with a layer of HfO₂, less this stack's.", "check_against_measurements": "This method missed its check: for six elements, differences between mean shifts were 0.32 V off, where 0.25 was allowed and predicting no change gives 0.44. That supports a large change's direction, and not its size. The other quantities are unchecked. Measured with Al alone, in other stacks: +40 mV for each 10¹⁴/cm² (Suarez-Segovia et al., IEEE Electron Device Letters), and +0.12 V for 0.56 nm of its oxide (Zheng et al., IEEE Transactions on Electron Devices, 2022). No measured shift was compared for Zr.", "limits": "There is no silicon channel, gate metal or fixed charge, and the layer was put at the interface by hand. The potentials have no explicit long-range electrostatics. PET-MAD's energies favour large dipoles more than r²SCAN's do, so it probably exaggerates differences between layers. The slab's free faces can set its gap. The melt's height is fixed by an assumed volume for each oxide, which the added thickness mostly repeats.", "note": "This is one small glass. Its step scatters from glass to glass by 0.6 to 1.2 V, depending on the layer, so only the mean of many is a prediction. A state's shares are as the DFT code divides it among the atoms, and another division would give other shares.", "zero_of_the_shifts": "The blank only adds HfO₂ to HfO₂, which should shift nothing, yet its vacuum step lies 0.26 ± 0.05 V from that of the stack with no layer, for an unknown cause. So the zero of these shifts is unsure by about that much, and those from the blank were mostly more negative than the measured ones. This layer's mean shift is negative from the blank and positive from the stack with no layer, so the calculation doesn't show which way it moves a threshold.", "threshold_shift_of_all_cells_V": {"mean": -0.049, "standard_error": 0.066, "cells": 128, "mean_from_the_stack_with_no_layer": 0.216}, "r2SCAN": {"vacuum_step_hafnia_less_silica_eV": -1.455, "slab_gap_eV": 4.221, "highest_filled_state_shares": {"O": 0.94, "Si": 0.0, "Hf": 0.01, "Zr": 0.01, "Al": 0.03}, "lowest_empty_state_shares": {"O": 0.39, "Si": 0.0, "Hf": 0.36, "Zr": 0.24, "Al": 0.0}, "threshold_shift_V": -0.094, "largest_force_left_eV_per_angstrom": 0.12, "dopants": {"Al": {"effective_coordination_number": 3.89, "oxygen_bond_angstrom": 1.777, "share_of_its_oxygens_on_Si": 0.14, "share_of_its_oxygens_on_Hf": 0.57}, "Zr": {"effective_coordination_number": 5.24, "oxygen_bond_angstrom": 2.057, "share_of_its_oxygens_on_Si": 0.22, "share_of_its_oxygens_on_Hf": 0.67}}, "Si_O_Si_bridges": 43, "oxygens_on_one_Si": 10, "O_O_bonds": 0}, "structure_from_the_learned_potentials": {"cell_angstrom": [10.5, 10.5, 29.0], "elements": "O O Si O O O O O O O Si O O O Si Si O O Si Si O O Si Si O O Si O Si Si O Si Si Si Si Si O Si Si O Si O Si O O O O O Si O O O O O O Si O O O O O O O Si O O Si O O O O O Hf O O Hf O O O O O Hf Hf Hf O Hf O O O O Hf O O O Hf O O Hf Hf O O O O O O O Hf O O O Hf Hf Hf O O O O O O O O Hf O O O Hf Hf Hf O Hf O Hf O O Hf O O O O Hf Hf Hf O O Zr Al Zr O Zr O O O O O O O O O Al Zr O Zr O O Zr O O", "tags": "01011101001011010000100101111100011100000000010100001111011111011111100021121221221111222221221111221121121221112112212122112112122221121122122111111111111111111111111", "positions_angstrom": [[8.918, 8.432, 8.327], [2.97, 0.98, 12.069], [9.775, 1.052, 7.093], [7.718, 10.019, 10.122], [9.76, 8.34, 10.826], [5.41, 0.473, 11.064], [4.837, 8.443, 7.925], [9.546, 6.814, 13.115], [6.283, 1.078, 8.541], [0.777, 1.049, 6.506], [6.281, 6.345, 10.924], [5.702, 6.305, 5.497], [0.62, 0.481, 11.078], [5.013, 6.62, 9.922], [7.134, 6.383, 6.369], [1.327, 0.996, 12.462], [3.78, 4.45, 5.242], [2.109, 9.531, 5.381], [1.842, 8.138, 6.223], [5.511, 2.351, 7.895], [9.302, 9.365, 13.186], [2.535, 3.349, 7.196], [4.111, 5.93, 5.892], [7.961, 3.768, 10.383], [6.579, 3.515, 7.673], [1.224, 8.286, 12.608], [0.52, 1.462, 9.783], [2.825, 6.642, 11.363], [10.099, 8.182, 12.419], [8.445, 8.553, 9.899], [4.159, 5.885, 7.516], [8.142, 3.76, 7.395], [2.794, 3.078, 8.765], [0.031, 3.679, 11.638], [2.523, 5.07, 11.144], [6.076, 1.531, 15.582], [8.94, 2.442, 6.794], [2.239, 0.499, 6.079], [9.228, 8.556, 6.737], [8.087, 7.658, 5.967], [5.133, 6.892, 8.36], [8.111, 5.044, 6.37], [3.501, 2.99, 5.931], [4.367, 2.756, 8.964], [4.866, 2.257, 6.421], [0.073, 2.935, 10.215], [2.849, 6.98, 5.574], [6.764, 4.815, 10.623], [3.508, 9.333, 8.254], [3.264, 0.193, 7.36], [6.653, 6.576, 7.911], [2.259, 8.384, 7.792], [7.406, 7.427, 10.452], [0.984, 4.959, 11.708], [3.561, 4.18, 12.005], [3.917, 10.322, 11.261], [0.204, 7.961, 6.279], [2.478, 4.418, 9.644], [7.438, 2.212, 10.531], [3.318, 7.151, 13.976], [3.768, 9.009, 12.196], [0.708, 2.56, 12.639], [8.663, 4.085, 8.906], [6.724, 0.796, 10.096], [3.433, 9.824, 9.791], [5.69, 2.433, 14.294], [2.762, 7.756, 12.551], [1.994, 1.745, 9.202], [7.054, 5.129, 14.649], [9.102, 10.183, 6.484], [2.8, 1.732, 5.148], [9.939, 0.973, 8.713], [10.39, 8.028, 23.425], [5.132, 10.415, 20.133], [8.704, 2.698, 19.082], [6.889, 2.78, 23.427], [1.578, 7.924, 20.058], [1.642, 4.073, 23.799], [3.39, 1.304, 22.038], [10.436, 0.263, 18.286], [10.388, 9.279, 21.841], [3.39, 2.778, 23.425], [5.121, 1.05, 18.229], [10.362, 9.213, 19.749], [0.004, 7.791, 18.159], [8.925, 5.615, 14.547], [8.64, 1.634, 23.851], [3.39, 6.555, 22.039], [6.891, 6.554, 22.039], [8.638, 9.323, 23.799], [8.64, 5.442, 22.326], [8.633, 10.385, 20.192], [10.39, 6.557, 22.035], [1.638, 1.632, 23.849], [3.56, 3.758, 19.744], [1.178, 2.616, 16.906], [1.635, 10.454, 20.194], [10.346, 3.849, 19.744], [3.39, 8.028, 23.426], [5.139, 1.632, 23.851], [1.715, 5.156, 20.189], [9.153, 9.398, 16.362], [10.389, 1.306, 22.039], [10.068, 4.042, 14.559], [3.336, 10.426, 18.266], [5.14, 6.882, 23.851], [5.153, 6.606, 18.242], [6.889, 9.278, 21.843], [10.389, 4.029, 21.845], [1.948, 5.747, 16.456], [6.919, 9.069, 19.701], [8.569, 1.066, 17.734], [6.891, 8.027, 23.426], [3.495, 2.533, 18.009], [0.937, 0.54, 13.929], [5.135, 4.073, 23.8], [8.636, 4.074, 23.801], [4.596, 6.928, 16.244], [6.89, 1.305, 22.039], [5.378, 2.613, 19.628], [8.642, 6.882, 23.851], [5.14, 0.192, 22.326], [8.669, 7.869, 19.86], [1.562, 2.685, 19.752], [3.389, 4.028, 21.841], [1.627, 6.455, 18.605], [6.925, 3.916, 19.687], [1.638, 0.193, 22.324], [5.149, 7.901, 19.837], [5.139, 5.443, 22.327], [5.139, 9.322, 23.799], [8.638, 0.194, 22.326], [6.889, 4.027, 21.843], [6.896, 10.431, 18.192], [3.362, 9.016, 19.75], [1.638, 9.323, 23.797], [6.911, 7.693, 18.052], [10.39, 5.196, 18.331], [3.39, 9.277, 21.842], [10.39, 2.778, 23.427], [5.555, 6.383, 14.419], [1.639, 5.443, 22.327], [1.638, 6.882, 23.851], [8.622, 5.117, 20.195], [4.01, 3.172, 13.635], [10.387, 8.152, 16.424], [8.059, 9.34, 14.723], [4.2, 4.602, 15.014], [0.333, 2.265, 14.997], [6.832, 7.847, 14.661], [2.461, 2.759, 14.756], [6.73, 2.144, 17.001], [5.173, 5.133, 20.173], [6.879, 5.186, 18.168], [5.755, 6.469, 12.423], [9.274, 6.69, 16.208], [4.77, 0.847, 16.238], [1.485, 8.275, 15.856], [2.83, 7.191, 15.737], [2.82, 3.946, 16.466], [3.263, 7.61, 18.226], [1.755, 1.206, 18.395], [3.53, 5.051, 18.23], [9.309, 1.636, 16.046], [8.596, 6.503, 18.352], [7.073, 0.455, 14.933], [8.954, 4.053, 11.692]]}, "structure_after_r2SCAN": {"cell_angstrom": [10.5, 10.5, 29.0], "elements": "O O Si O O O O O O O Si O O O Si Si O O Si Si O O Si Si O O Si O Si Si O Si Si Si Si Si O Si Si O Si O Si O O O O O Si O O O O O O Si O O O O O O O Si O O Si O O O O O Hf O O Hf O O O O O Hf Hf Hf O Hf O O O O Hf O O O Hf O O Hf Hf O O O O O O O Hf O O O Hf Hf Hf O O O O O O O O Hf O O O Hf Hf Hf O Hf O Hf O O Hf O O O O Hf Hf Hf O O Zr Al Zr O Zr O O O O O O O O O Al Zr O Zr O O Zr O O", "tags": "01011101001011010000100101111100011100000000010100001111011111011111100021121221221111222221221111221121121221112112212122112112122221121122122111111111111111111111111", "positions_angstrom": [[8.918, 8.432, 8.327], [3.043, 0.988, 12.007], [9.775, 1.052, 7.093], [7.766, 10.035, 10.123], [9.859, 8.375, 10.735], [5.469, 0.494, 11.044], [4.837, 8.443, 7.925], [9.722, 6.875, 12.994], [6.283, 1.078, 8.541], [0.777, 1.049, 6.506], [6.344, 6.35, 10.878], [5.702, 6.305, 5.497], [0.66, 0.475, 11.067], [5.053, 6.631, 9.919], [7.134, 6.383, 6.369], [1.411, 0.989, 12.424], [3.78, 4.45, 5.242], [2.109, 9.531, 5.381], [1.842, 8.138, 6.223], [5.511, 2.351, 7.895], [9.482, 9.443, 13.077], [2.535, 3.349, 7.196], [4.111, 5.93, 5.892], [8.004, 3.772, 10.389], [6.579, 3.515, 7.673], [1.372, 8.38, 12.5], [0.526, 1.461, 9.779], [2.87, 6.659, 11.286], [10.252, 8.247, 12.31], [8.492, 8.573, 9.89], [4.159, 5.885, 7.516], [8.142, 3.76, 7.395], [2.794, 3.078, 8.765], [0.076, 3.691, 11.627], [2.569, 5.086, 11.094], [6.312, 1.638, 15.345], [8.94, 2.442, 6.794], [2.239, 0.499, 6.079], [9.228, 8.556, 6.737], [8.087, 7.658, 5.967], [5.133, 6.892, 8.36], [8.111, 5.044, 6.37], [3.501, 2.99, 5.931], [4.367, 2.756, 8.964], [4.866, 2.257, 6.421], [0.069, 2.93, 10.212], [2.849, 6.98, 5.574], [6.801, 4.815, 10.602], [3.508, 9.333, 8.254], [3.264, 0.193, 7.36], [6.653, 6.576, 7.911], [2.259, 8.384, 7.792], [7.477, 7.436, 10.451], [1.049, 4.953, 11.69], [3.648, 4.2, 11.904], [3.99, 10.335, 11.224], [0.204, 7.961, 6.279], [2.474, 4.436, 9.601], [7.486, 2.217, 10.532], [3.445, 7.154, 13.868], [3.914, 9.013, 12.142], [0.773, 2.55, 12.592], [8.663, 4.085, 8.906], [6.775, 0.812, 10.08], [3.45, 9.838, 9.779], [5.97, 2.535, 14.036], [2.886, 7.777, 12.47], [1.998, 1.747, 9.199], [7.254, 5.12, 14.572], [9.102, 10.183, 6.484], [2.8, 1.732, 5.148], [9.939, 0.973, 8.713], [10.671, 8.094, 23.194], [5.396, 10.497, 19.903], [8.962, 2.768, 18.876], [7.17, 2.847, 23.196], [1.842, 8.008, 19.857], [1.923, 4.14, 23.568], [3.67, 1.371, 21.806], [10.718, 0.327, 18.073], [10.669, 9.346, 21.61], [3.67, 2.845, 23.194], [5.373, 1.145, 17.981], [10.633, 9.284, 19.531], [0.252, 7.865, 17.977], [9.099, 5.686, 14.424], [8.921, 1.701, 23.62], [3.67, 6.622, 21.808], [7.172, 6.621, 21.808], [8.919, 9.39, 23.568], [8.921, 5.509, 22.095], [8.895, 10.475, 19.932], [10.671, 6.624, 21.804], [1.919, 1.699, 23.618], [3.826, 3.827, 19.53], [1.378, 2.739, 16.777], [1.92, 10.533, 19.968], [10.62, 3.914, 19.512], [3.671, 8.095, 23.195], [5.42, 1.699, 23.62], [1.984, 5.226, 19.969], [9.357, 9.492, 16.239], [10.67, 1.373, 21.808], [10.287, 4.156, 14.43], [3.605, 10.502, 18.025], [5.421, 6.949, 23.62], [5.415, 6.655, 18.1], [7.17, 9.345, 21.612], [10.67, 4.096, 21.614], [2.184, 5.846, 16.293], [7.169, 9.135, 19.477], [8.818, 1.082, 17.57], [7.172, 8.094, 23.195], [3.733, 2.61, 17.807], [1.109, 0.573, 13.921], [5.416, 4.14, 23.569], [8.917, 4.141, 23.57], [4.821, 6.972, 16.1], [7.171, 1.372, 21.808], [5.646, 2.697, 19.386], [8.923, 6.949, 23.62], [5.42, 0.259, 22.095], [8.933, 7.954, 19.661], [1.832, 2.753, 19.562], [3.67, 4.095, 21.61], [1.88, 6.541, 18.412], [7.215, 3.97, 19.453], [1.919, 0.26, 22.093], [5.406, 7.976, 19.66], [5.42, 5.51, 22.096], [5.42, 9.389, 23.568], [8.919, 0.26, 22.095], [7.17, 4.094, 21.612], [7.118, 10.484, 17.954], [3.63, 9.107, 19.525], [1.918, 9.39, 23.566], [7.156, 7.752, 17.87], [10.656, 5.273, 18.12], [3.67, 9.344, 21.611], [10.67, 2.845, 23.196], [5.765, 6.364, 14.342], [1.92, 5.51, 22.096], [1.919, 6.949, 23.62], [8.895, 5.19, 19.966], [4.195, 3.155, 13.476], [10.626, 8.274, 16.257], [8.238, 9.371, 14.604], [4.423, 4.6, 14.856], [0.523, 2.359, 14.883], [7.087, 7.817, 14.539], [2.645, 2.815, 14.612], [6.955, 2.211, 16.788], [5.451, 5.215, 19.94], [7.159, 5.245, 17.947], [5.829, 6.476, 12.371], [9.519, 6.803, 16.037], [4.954, 1.023, 15.978], [1.741, 8.409, 15.752], [3.056, 7.294, 15.615], [3.042, 4.033, 16.29], [3.532, 7.684, 18.045], [2.023, 1.282, 18.192], [3.778, 5.123, 18.034], [9.489, 1.725, 15.89], [8.86, 6.582, 18.156], [7.249, 0.495, 14.725], [9.001, 4.078, 11.692]]}, "run_times": ["melt and quench of 2 cells with the learned potential PET-MAD, 64 runs (167 atoms): 2,811 to 7,148 s each on 4 vCPUs (AMD EPYC, Intel Xeon).", "r²SCAN relaxation, 128 runs (167 atoms): 130 to 963 s each on 16 vCPUs (AMD EPYC, Intel Xeon).", "HSE06 single point, 4 runs (167 atoms): 444 to 1,041 s each on 16 vCPUs (AMD EPYC, Intel Xeon)."]}